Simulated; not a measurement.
{"formula": "Te", "space_group": "P3_121", "property": "relaxed structure and ground state", "method": {"name": "PBE+D3", "program": "dft", "in_general": "The crystal is relaxed with density functional theory in a plane-wave PAW code, using PBE+D3, with spin. That is PBE, a GGA functional, with the D3(BJ) correction for dispersion forces. DFT starts from a learned potential's guess (PET-MAD or PET-OMat) where that lies near the starting structure, and from the starting structure too where the guess goes far. A few collinear magnetic orders are tried wherever a moment survives, and the relaxation keeps the starting symmetry unless such an order lowers it. All this is at 0 K, for perfectly ordered crystals, without zero-point energy, spin–orbit coupling or a Hubbard U."}, "structure": {"cell": {"a": 4.312, "c": 5.971}, "sites": [["Te", "3a", 0.2858, 0, "1/3"]], "relaxed_in": "PBE+D3", "starting_structure": "a measured one from the Crystallography Open Database", "before_relaxation": {"space_group": "P3_121", "cell": {"a": 4.457, "c": 5.929}, "sites": [["Te", "3a", 0.2633, 0, "1/3"]]}}, "values": {"volume_Å3_per_atom": 32.04, "density_g_per_cm3": 6.61, "formation_energy_eV_per_atom": 0.0, "band_gap_eV": 0.0, "magnetic_order": "none"}, "measured": ["Measured at an unlisted temperature: a = 4.457 Å and c = 5.929 Å (Cherin and Unger, Acta Crystallographica 23, 670, 1967; COD 2310839). The relaxed volume is 5.7% smaller. In the measured cell, the relaxed fractional coordinates put every atom within 0.10 Å of its measured place."], "notes_on_the_results": {"notes": ["Relaxed Te: space group P3_121, 3 atoms in the primitive cell, 32.04 Å³ per atom, 6.61 g/cm³", "Neighbours: Te has 6 Te (2 at 2.92 and 4 at 3.34 Å, the nearest two 101° apart).", "Formation energy: 0.000 eV per atom, from trigonal Te (space group P3_121).", "Magnetism: no moments survive from a start with parallel spins.", "Band gap (PBE+D3): none, or under 0.05 eV, as the valence and conduction bands touch or nearly do. They are at most 0.01 eV apart, and the search goes no further. The density of states at the Fermi level, averaged over about 0.1 eV, is under 0.02 per eV per atom."]}, "run_times": {"this_calculation": ["PBE+D3 single point (3 atoms, 100 k-points, spin-polarised): 5 s on 4 vCPUs (AMD EPYC).", "PBE+D3 relaxation, 3 runs (3 atoms): from 5 s (240 k-points, 2 steps) to 6 s (525 k-points, 4 steps) on 4 vCPUs, summing to 17 s.", "PBE+D3 single point with band energies, 4 runs (3 atoms, 288 k-points): from 4 s (bands at 7 k-points) to 18 s (bands at 888 k-points) on 4 vCPUs, summing to 35 s.", "s-dftd3, D3 dispersion energies at several volumes (3 atoms): 2 s on 4 vCPUs (AMD EPYC).", "Together these used 3.9 vCPU-minutes."]}}